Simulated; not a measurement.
{"kind": "a ferroelectric domain wall in a random alloy", "material": "Al₀.₇₅₀Ga₀.₂₅₀N", "phase": "wurtzite (P6₃mc), whose non-polar parent has flat hexagonal layers. That phase is assumed, and needn't be the stable one, nor switch in practice", "condition": "on its own relaxed lattice", "wall": "180° wall on (21-30), an IDB* with a kink every 2½ cells, whose step moves those kinks", "method": "Plane-wave PAW DFT at 0 K, with no applied field and no zero-point energy, in the DFT code, whose builds are named with the runs below. The main method is r²SCAN+rVV10, on whose forces the structures were relaxed. The periodic cell has 216 sites and two walls, and is 28 Å long. It holds one random arrangement (number 1), with the guests spread evenly over the planes, and its lattice is the single domain's, relaxed in the host's shape. The wall's energy is the mean of four walls, from two cells in which the domains have changed places, so that the alloy's local preference for either domain cancels. One wall was then put at four places, 1.0 Å apart, which climbing elastic bands join. The learned potential PET-MAD proposed starts and steps. It relaxed 6 shaken copies of each single domain, 11 of each place of the wall and several starting paths for each band, and DFT tried the lowest. A copy of a single domain in which a row had reversed wasn't counted, though in a rich alloy one can be lower. The values in r²SCAN, PBEsol, LDA and HSE06 are single points on the main method's structures, stretched as each one's lattice of the pure host is, which tend to agree better than separate relaxations would. In a rich alloy the pure host's stretch leaves the other methods under stress. The DFT code's energies are on a shifted 2×2×1 k-mesh, at a cutoff of 540 eV (510 in HSE06). Its search for lower electronic states was on for each of those points, which were closed shells, without spin. Each step reverses only two columns, so its barrier goes by the few cations in those, and no mean is given.", "numerical_checks": "One arrangement in a small cell is only a sample. Along one series of AlScN the wall's energy strayed from a smooth trend by up to about 20%. Barriers hold only for the cell that is named, since in AlN eight lone defects' effects on one changed by 100% of their mean size, on average, in a cell of twice the area.", "series": ["The 180° wall on (21-30), an IDB* with a kink every 2½ cells, whose step moves those kinks, in AlN alloyed with Ga, in arrangement 1, changing the share of its Al that is replaced", "The 180° wall on (21-30), an IDB* with a kink every 2½ cells, whose step moves those kinks, in AlN with about 25% of its Al replaced, in arrangement 1, changing the guests"], "lab_check": "No measured barrier or binding energy was found, nor any directly measured wall energy, so those are unchecked. The main method met five of six marks on walls' structure and gap, which were set beforehand. At GaN's (10-10) wall one domain's Ga layers lie 7.5 pm along c from the other's N layers, against a measured 8 ± 1 (7% less), and the wall expands by 4.7 pm, against 0 ± 4, which is the miss (1.7% of the planes' spacing; Labat et al., doi:10.1021/acsnano.5b03857). That plane is lower than (11-20), as is seen. The gap there is unchanged within 0.4%, where luminescence suggests a fall of 0.55% (arXiv:1607.04036). That met its mark only barely, so small changes of a gap shouldn't be trusted. In GaN with 31% Sc, the steps between facing columns are 2% larger for the metals, and 15% smaller for N, than those imaged in a film that its authors modelled at that share (arXiv:2312.08645).", "wall_energy_mJ_per_m2": {"r²SCAN+rVV10": 320, "r²SCAN": 304, "PBEsol": 310, "LDA": 328, "HSE06": 305}, "agreement": "The methods agree on the sign of the wall's energy, and span 7% of the largest value.", "frame": "The wall lies in the xy plane, with the domain A above it and B below, and a step moves it upwards, so that B grows. From the non-polar parent, A's cations are shifted against its anions towards +x, and B's towards −x, and at a 90° wall both towards +z as well. A row is a line of atoms along x.", "steps": [{"band": 1, "cations_in_the_rows_that_reverse": {"Al": 3, "Ga": 1}, "barrier_upwards_and_downwards_eV": {"r²SCAN+rVV10": [1.131, 1.121], "r²SCAN": [1.133, 1.124], "PBEsol": [1.038, 1.027], "LDA": [1.073, 1.067], "HSE06": [1.116, 1.109]}}, {"band": 2, "cations_in_the_rows_that_reverse": {"Al": 3, "Ga": 1}, "barrier_upwards_and_downwards_eV": {"r²SCAN+rVV10": [1.123, 1.155], "r²SCAN": [1.126, 1.158], "PBEsol": [1.03, 1.058], "LDA": [1.07, 1.092], "HSE06": [1.111, 1.145]}}, {"band": 3, "cations_in_the_rows_that_reverse": {"Al": 3, "Ga": 1}, "barrier_upwards_and_downwards_eV": {"r²SCAN+rVV10": [1.205, 1.2], "r²SCAN": [1.208, 1.203], "PBEsol": [1.107, 1.102], "LDA": [1.145, 1.141], "HSE06": [1.19, 1.186]}}], "in_r²SCAN+rVV10": {"lattice_Å": {"a": 3.121, "c": 5.031}, "shift_between_the_domains_as_a_share_of_the_pure_host's": 1.027, "wall's_area_in_the_cell_Å2": 83.1, "pure_host's_wall_energy_mJ_per_m2": 292, "bonds_and_charges": {"about": "An ion's neighbours are the counter-ions within 1.27 times the mean of its three shortest bonds.", "in_a_single_domain": {"Al": {"ions_by_number_of_neighbours": {"4": 81}, "shortest_mean_longest_bond_Å": [1.87, 1.891, 1.909], "least_and_most_Bader_charge": [2.5, 2.5]}, "N": {"least_and_most_Bader_charge": [-2.5, -1.88]}, "Ga": {"ions_by_number_of_neighbours": {"4": 27}, "shortest_mean_longest_bond_Å": [1.927, 1.942, 1.961], "least_and_most_Bader_charge": [1.65, 1.66]}}, "within_2.9_Å_of_the_walls": {"Al": {"ions_by_number_of_neighbours": {"4": 36}, "shortest_mean_longest_bond_Å": [1.848, 1.884, 1.927], "least_and_most_Bader_charge": [2.5, 2.5]}, "N": {"least_and_most_Bader_charge": [-2.5, -1.88]}, "Ga": {"ions_by_number_of_neighbours": {"4": 12}, "shortest_mean_longest_bond_Å": [1.899, 1.935, 1.997], "least_and_most_Bader_charge": [1.66, 1.69]}}}}, "gap_on_the_k-mesh,_which_misses_Γ,_in_a_single_domain_and_with_the_walls_eV": {"r²SCAN+rVV10": [4.97, 4.85], "HSE06": [5.8, 5.68]}, "structure_in_r²SCAN+rVV10": {"about": "The atoms within 2.9 Å of the plane where the domains were joined, in Å.", "cell": [[10.062, 0.0, 0.0], [0.0, 8.256, 0.0], [0.021, 2.947, 27.658]], "atoms": ["Al -0.437 2.362 -2.741", "N 2.626 2.359 -2.756", "Ga 4.580 2.376 -2.755", "N 7.729 2.369 -2.757", "Al 2.058 4.118 -2.398", "N 0.165 4.128 -2.402", "Al 7.116 4.122 -2.393", "N 5.225 4.164 -2.382", "Al -0.463 7.678 -1.701", "N 2.671 7.711 -1.722", "Ga 4.602 7.656 -1.719", "N 7.709 7.666 -1.722", "Al 2.065 1.183 -1.411", "N 0.146 1.174 -1.408", "Al 7.143 1.174 -1.430", "N 5.238 1.173 -1.428", "Al -0.436 4.746 -0.727", "N 2.684 4.687 -0.733", "Al 4.602 4.741 -0.714", "N 7.714 4.731 -0.725", "Ga 2.089 6.463 -0.391", "N 0.103 6.486 -0.375", "Al 7.123 6.464 -0.393", "N 5.205 6.451 -0.347", "Al 0.262 1.793 0.375", "N 2.186 1.768 0.378", "Ga 5.288 1.787 0.401", "N 7.267 1.802 0.338", "Al 2.771 3.498 0.728", "N -0.319 3.526 0.713", "Al 7.824 3.523 0.718", "N 4.682 3.558 0.746", "Al 0.250 7.083 1.404", "N 2.160 7.117 1.428", "Al 5.308 7.075 1.422", "N 7.218 7.049 1.393", "Al 2.792 0.590 1.714", "N -0.300 0.584 1.686", "Ga 7.828 0.584 1.714", "N 4.684 0.553 1.757", "Al 0.265 4.132 2.388", "N 2.156 4.089 2.400", "Al 5.322 4.126 2.406", "N 7.216 4.124 2.392", "Ga 2.808 5.887 2.746", "N -0.355 5.884 2.702", "Al 7.812 5.890 2.729", "N 4.753 5.885 2.754"]}, "run_times": ["r²SCAN+rVV10 relaxation of the unit cell, with starts or steps proposed by the learned potential PET-MAD, and its Berry phases (4 atoms): 26 s on 8 vCPUs (AMD EPYC).", "r²SCAN+rVV10 relaxations and elastic bands of a clean wall in the DFT code, with starts or steps proposed by the learned potential PET-MAD (108 atoms): 710 s on 8 vCPUs (AMD EPYC).", "r²SCAN+rVV10 single points, with a search for lower electronic states, 2 runs (108 to 216 atoms): 142 to 587 s each on 8 vCPUs (AMD EPYC).", "r²SCAN+rVV10 relaxations of the alloy's two single domains, in the DFT code, with starts or steps proposed by the learned potential PET-MAD (216 atoms): 469 s on 8 vCPUs (AMD EPYC).", "r²SCAN+rVV10 relaxations of the alloy with the wall at one place, in the DFT code, with starts or steps proposed by the learned potential PET-MAD, 5 runs (216 atoms): 182 to 234 s each on 8 vCPUs (AMD EPYC).", "r²SCAN+rVV10 elastic bands of one step of the wall, in the DFT code, with starts or steps proposed by the learned potential PET-MAD, 3 runs (216 atoms): 932 to 993 s each on 8 vCPUs (AMD EPYC).", "r²SCAN relaxation of the unit cell, with starts or steps proposed by the learned potential PET-MAD, and its Berry phases (4 atoms): 22 s on 8 vCPUs (AMD EPYC).", "r²SCAN single points, with a search for lower electronic states (216 atoms): 489 s on 8 vCPUs (AMD EPYC).", "PBEsol relaxation of the unit cell, with starts or steps proposed by the learned potential PET-MAD, and its Berry phases (4 atoms): 20 s on 8 vCPUs (AMD EPYC).", "PBEsol single points, with a search for lower electronic states (216 atoms): 325 s on 8 vCPUs (AMD EPYC).", "LDA relaxation of the unit cell, with starts or steps proposed by the learned potential PET-MAD, and its Berry phases (4 atoms): 17 s on 8 vCPUs (AMD EPYC).", "LDA single points, with a search for lower electronic states (216 atoms): 301 s on 8 vCPUs (AMD EPYC).", "HSE06 relaxation of the unit cell, with starts or steps proposed by the learned potential PET-MAD (4 atoms): 19 s on 8 vCPUs (AMD EPYC).", "HSE06 single points, with a search for lower electronic states (216 atoms): 127 s on one H200."]}